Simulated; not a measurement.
{"formula": "ScPd2AgGa2", "space_group": "P-3m1", "property": "optical response and colour of a metal", "method": {"name": "r²SCAN", "program": "dft", "known_error": "In our tests on 21 metals, its reflectance near 633 nm missed the measured one by 4 percentage points in the median, but by 19 to 28 in copper, TiN and AuAl₂, and in an earlier test by 38 in VN."}, "notes": ["The spectrum is that of independent particles, without local fields or spin–orbit coupling. The free electrons' damping isn't calculated, but taken as 0.1 eV. The transitions between bands are smeared by 0.1 eV, and their lifetimes, which would smooth peaks and dips, are left out.", "A reflectance is a flat surface's at normal incidence, and the colour is that of its mirror reflection in daylight. They and ε are means over polarisations. The film is free-standing and has that mean ε, and the sunlight is AM1.5G. The sphere is far smaller than the wavelength, and a value for a range is a mean over photon energy. The dip is the lowest clear local minimum from 390 to 750 nm, and its place is only rough.", "The lowest plasmon is taken as the first energy at which ε₁ rises through zero with an ε₂ under 2, or under 5 if that zero is sharp. The strongest peak of energy loss can lie far higher. Over 8 eV ε₁ often grazes zero, so the plasmon can be many eV wide, and another zero could have counted. Its energy hasn't been tested against measurement."], "values": {"unscreened_plasma_energy_of_free_electrons_eV": 5.82, "least_unscreened_plasma_energy_over_polarisations_eV": 5.2, "polarisation_of_plasmon_and_onset": "across c", "lowest_plasmon_eV": 12.76, "interband_onset_eV": null, "reflectance_percent": {"450 nm": 42, "550 nm": 48, "633 nm": 64, "650 nm": 66}, "permittivity_at_633_nm": {"ε1": -9.1, "ε2": 11}, "dip_in_reflectance": {"wavelength_nm": 420, "reflectance_percent": 40}, "interband_ε2": {"0.5 eV": 97, "0.75 eV": 44, "1 eV": 27, "1.25 eV": 17, "1.5 eV": 15, "2 eV": 9.7, "3 eV": 9.2, "5 eV": 5.6}, "plasmonic_quality_−ε1/ε2_at_633_nm": 0.85, "colour_CIELAB": {"L*": 77, "a*": 6, "b*": 9, "C*": 11}, "sunlight_absorbed_by_an_opaque_piece_percent": 34, "daylight_through_a_10_nm_film_percent": 41, "width_of_hyperbolic_range_eV": 0.0, "absorption_of_a_small_sphere_in_water_um2_per_um3": {"400 to 700 nm": 24, "700 to 1350 nm": 5.0}, "mean_interband_ε2_from_800_to_2500_nm": 34}, "structure": {"cell": {"a": 4.4, "c": 5.853}, "sites": [["Sc", "1a", 0, 0, 0], ["Pd", "2d", "1/3", "2/3", 0.264], ["Ag", "1b", 0, 0, 0.5], ["Ga", "2d", "1/3", "2/3", 0.7387]], "relaxed_in": "r²SCAN", "starting_structure": "a calculated one from the Alexandria database"}, "ground_state": {"method": "r²SCAN", "program": "dft", "energy_above_hull_meV_per_atom": 64, "magnetic_order": "none"}, "notes_on_the_results": {"notes": ["The free electrons' plasma energy is 5.82 eV (6.1 across c and 5.2 along c). The plasmon is given for light polarised across c, where the crystal conducts best. That polarisation's ε₁ first rises through zero at 2.25 eV, but with an ε₂ of 7.5 that is too damped to count as a plasmon. The lowest zero that is sharp, or has little loss, is the plasmon at 12.76 eV.", "Up to 8 eV, the mean ε₂ of the transitions between bands has a local peak of 12 at 3.4 eV. For light polarised across c, the ε₂ of the transitions between bands is already over 1 at 0.3 eV, the lowest energy that is looked at, so no onset is given. A clear window, in which it stays under 1 just above the plasmon, is looked for only where the plasmon lies under 5 eV.", "At 633 nm, by axis, ε is −6.0 + 7.0i across c and −15 + 18i along c. Depending on the polarisation, it reflects 60% across c and 72% along c, a contrast of 12 points.", "Between 0.5 and 5 eV, a small sphere of it in water absorbs with its most prominent peak at 2.08 eV, where its cross-section for each volume is 26 μm² per μm³ and ε is −3.1 + 6.5i for the polarisation that absorbs most. By 5 eV that cross-section has risen further, to 85. The sphere's plasmon needs ε₁ near −3.5 and a small ε₂.", "From 2.25 eV to 3.58 eV, ε₁ is negative for one polarisation and positive for another, and that is the widest of several such stretches. But to count as hyperbolic it has to be larger in size than ε₂ in both, and no such range is 0.05 eV wide. Within that stretch it comes nearest at 2.94 eV, where ε is 4.1 + 9.6i across c and −3.1 + 7.2i along c."]}, "run_times": {"this_property": ["r²SCAN single point with independent-particle optics (6 atoms, 800 k-points, 93 bands, k·p interpolation between the k-points): 51 s on 4 vCPUs (AMD EPYC)."]}}